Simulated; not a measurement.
{"formula": "GdPdSn", "space_group": "Pnma", "property": "optical response and colour of a metal", "method": {"name": "r²SCAN", "program": "dft", "known_error": "In our tests on 21 metals, its reflectance near 633 nm missed the measured one by 4 percentage points in the median, but by 19 to 28 in copper, TiN and AuAl₂, and in an earlier test by 38 in VN."}, "notes": ["The spectrum is that of independent particles, without local fields or spin–orbit coupling. The free electrons' damping isn't calculated, but taken as 0.1 eV. The transitions between bands are smeared by 0.1 eV, and their lifetimes, which would smooth peaks and dips, are left out.", "A reflectance is a flat surface's at normal incidence, and the colour is that of its mirror reflection in daylight. They and ε are means over polarisations. The film is free-standing and has that mean ε, and the sunlight is AM1.5G. The sphere is far smaller than the wavelength, and a value for a range is a mean over photon energy.", "These are the figures of the magnetic order that is given, and can change much with that order. The plasma energy and colour can be far off if the moments are false. r²SCAN misplaces the f levels of Gd, so the transitions from or to them are unreliable.", "The lowest plasmon is taken as the first energy at which ε₁ rises through zero with an ε₂ under 2, or under 5 if that zero is sharp. The strongest peak of energy loss can lie far higher. Over 8 eV ε₁ often grazes zero, so the plasmon can be many eV wide, and another zero could have counted. Its energy hasn't been tested against measurement.", "The remaining notes are on the crystal's structure and ground state.", "r²SCAN can choose the wrong magnetic order in a metal."], "caution": "The crystal's structure or ground state is in some doubt; see the notes after the results.", "structure": {"cell": {"a": 7.31, "b": 4.646, "c": 7.942}, "sites": [["Gd", "4c", -0.0109, 0.25, 0.2048], ["Pd", "4c", 0.2022, 0.25, 0.5838], ["Sn", "4c", 0.308, 0.25, 0.912]], "relaxed_in": "r²SCAN", "starting_structure": "a measured one from the Crystallography Open Database"}, "values": {"unscreened_plasma_energy_of_free_electrons_eV": 2.79, "least_unscreened_plasma_energy_over_polarisations_eV": 2.73, "polarisation_of_plasmon_and_onset": "none, as they are those of the mean ε", "lowest_plasmon_eV": 13.87, "interband_onset_eV": null, "reflectance_percent": {"450 nm": 39, "550 nm": 44, "633 nm": 48, "650 nm": 49}, "permittivity_at_633_nm": {"ε1": 0.55, "ε2": 14}, "interband_ε2": {"0.5 eV": 43, "0.75 eV": 24, "1 eV": 19, "1.25 eV": 20, "1.5 eV": 19, "2 eV": 14, "3 eV": 10, "5 eV": 8.7}, "colour_CIELAB": {"L*": 72, "a*": 2, "b*": 5, "C*": 6}, "sunlight_absorbed_by_an_opaque_piece_percent": 50, "daylight_through_a_10_nm_film_percent": 34, "width_of_hyperbolic_range_eV": 0.0, "absorption_of_a_small_sphere_in_water_um2_per_um3": {"400 to 700 nm": 18, "700 to 1350 nm": 7.1}, "mean_interband_ε2_from_800_to_2500_nm": 22}, "ground_state": {"method": "r²SCAN", "program": "dft", "energy_above_hull_meV_per_atom": 0, "magnetic_order": "antiferromagnetic"}, "notes_on_the_results": {"notes": ["The free electrons' plasma energy is 2.79 eV (2.8 along a, 2.7 along b and 2.8 along c). The mean ε₁ first rises through zero at 1.01 eV, but with an ε₂ of 20 that is too damped to count as a plasmon. The lowest zero that is sharp, or has little loss, is the plasmon at 13.87 eV.", "The mean ε₂ of the transitions between bands is already over 1 at 0.3 eV, the lowest energy that is looked at, so no onset is given. A clear window, in which it stays under 1 just above the plasmon, is looked for only where the plasmon lies under 5 eV.", "At 633 nm, by axis, ε is −3.6 + 14i along a, 1.0 + 12i along b and 4.2 + 17i along c. Depending on the polarisation, it reflects 53% along a, 44% along b and 47% along c, a contrast of 9 points.", "The absorption of a small sphere of it in water has no strong, clear peak between 0.5 and 5 eV, but rises to 57 μm² per μm³ by 5 eV. The sphere's plasmon needs ε₁ near −3.5 and a small ε₂.", "From 1.34 eV to 2.42 eV, ε₁ is negative for one polarisation and positive for another, and that is the widest of several such stretches. But to count as hyperbolic it has to be larger in size than ε₂ in both, and no such range is 0.05 eV wide. Within that stretch it comes nearest at 1.88 eV, where ε is −4.2 + 15i along a, 0.69 + 13i along b and 4.7 + 17i along c.", "The remaining notes are on the crystal's structure and ground state.", "Learned potentials relaxed some other structures of this formula and put them higher, and DFT didn't calculate them, so one may still be lower."]}, "run_times": {"this_property": ["r²SCAN single point with independent-particle optics (24 atoms, 160 k-points, 287 empty bands, spin-polarised): 7.9 h on 16 vCPUs (AMD EPYC)."]}}